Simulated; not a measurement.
{"formula": "LuMnSi", "space_group": "Pnma", "property": "orbital make-up of the electronic states", "method": {"name": "r²SCAN, with Löwdin's projections of the states", "program": "our DFT code", "known_error": "In our tests on 61 crystals, our DFT code and VASP agreed within 0.05 eV on a centre and 1 point on a share nine times in ten, but another choice of orbitals often changes a share by 10 to 60% of itself, and typically moves a centre by 0.1 eV, or by 0.3 for an early metal's d and 0.7 for a metal's p."}, "notes": ["Our DFT code projects the states on free atoms' orbitals, made orthogonal by Löwdin's method, and our own script averages over energy, so counts and shares are approximate.", "A shell's centre is the mean energy of the middle 80% of its filled states, over all its element's atoms, and its marks are the means around their 10% and 90% points. Its count includes its share of the bonds, so a formally empty shell has one too.", "Energies are from the Fermi level, and states are counted down to −12 eV, or −17 for Lu 5d and Si 3p. A shell may have gaps between its marks, so its centre is a mean and needn't be a level. Weight in a distant band can pull a mark far out, and the centre too.", "Densities of states are of both spins, and are converged to about 5%, except beside narrow peaks and in dips. Those at the Fermi level are averaged over about 0.1 eV, so beside a steep edge they take in its tail.", "The rest of the states lies in shells that aren't named, such as most elements' outer s, or in no orbital, as between the atoms. Most metals' empty p shells aren't projected on, so their neighbours' counts and shares take in part of that weight.", "The d shell of Lu is wide enough to take in part of the neighbours' states, so its weight in the filled states and at the Fermi level can be too high.", "r²SCAN puts Lu's filled 4f levels too high, so their centre is too shallow.", "These states are calculated without spin–orbit coupling, which would split Lu 4f.", "The remaining notes are on the crystal's structure and ground state.", "r²SCAN can give a metal moments that are too large, or that the real one lacks, and can choose the wrong order.", "r²SCAN's large moments on Mn made several metals' volumes over 5% too large in our tests."], "structure": {"cell": {"a": 6.79, "b": 4.017, "c": 7.851}, "sites": [["Lu", "4c", 0.0223, 0.25, 0.1825], ["Mn", "4c", 0.1443, 0.25, 0.5633], ["Si", "4c", 0.2742, 0.25, 0.8816]], "relaxed_in": "r²SCAN", "starting_structure": "a measured one from the Crystallography Open Database"}, "values": {"filled_shells": {"Lu 5d": {"electrons_per_atom": 2.4, "centre_eV": -2.59, "lower_mark_eV": -7.3, "upper_mark_eV": -0.3}, "Lu 4f": {"electrons_per_atom": 14.0, "centre_eV": -4.59, "lower_mark_eV": -4.6, "upper_mark_eV": -4.5}, "Mn 3d": {"electrons_per_atom": 5.6, "centre_eV": -2.89, "lower_mark_eV": -4.2, "upper_mark_eV": -0.9}, "Si 3p": {"electrons_per_atom": 3.3, "centre_eV": -2.89, "lower_mark_eV": -5.0, "upper_mark_eV": -1.1}}, "states_at_the_fermi_level_per_eV_per_atom": 0.69, "mean_states_per_eV_per_atom_in_ranges_from_the_fermi_level": {"−1.5 to 0 eV": 0.59, "−0.3 to 0 eV": 0.75, "0 to 0.3 eV": 0.53, "0 to 1.5 eV": 0.65}, "shares_at_the_fermi_level_percent": {"Lu 5d": 41, "Mn 3d": 40, "Si 3p": 7, "the rest": 12}, "states_at_the_fermi_level_per_eV_per_atom_of_its_element": {"Lu 5d": 0.84, "Lu 4f": 0.004, "Mn 3d": 0.82, "Si 3p": 0.15}}, "ground_state": {"method": "r²SCAN", "program": "our DFT code", "energy_above_hull_meV_per_atom": 0, "magnetic_order": "antiferromagnetic"}, "notes_on_the_results": {"notes": ["Within 1.5 eV of the Fermi level the density of states, per eV and atom and averaged over about 0.1 eV, is highest (1.05) at +1.00 eV. It stays above half of that from +0.83 to +1.48 eV. Within 1.5 eV of the Fermi level it is lowest (0.36) at −0.55 eV."]}, "run_times": {"this_property": ["Our DFT code, r²SCAN single point with density of states (12 atoms, 270 k-points, 1,440-point k-mesh for the density of states, spin-polarised): 3.0 min on 16 vCPUs (AMD EPYC)."]}}